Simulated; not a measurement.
{"formula": "LaYNi2Si2", "space_group": "P-3m1", "property": "orbital make-up of the electronic states", "method": {"name": "r²SCAN, with Löwdin's projections of the states", "program": "our DFT code", "known_error": "In our tests on 61 crystals, our DFT code and VASP agreed within 0.05 eV on a centre and 1 point on a share nine times in ten, but another choice of orbitals often changes a share by 10 to 60% of itself, and typically moves a centre by 0.1 eV, or by 0.3 for an early metal's d and 0.7 for a metal's p."}, "notes": ["Our DFT code projects the states on free atoms' orbitals, made orthogonal by Löwdin's method, and our own script averages over energy, so counts and shares are approximate.", "A shell's centre is the mean energy of the middle 80% of its filled states, over all its element's atoms, and its marks are the means around their 10% and 90% points. Its count includes its share of the bonds, so a formally empty shell has one too.", "Energies are from the Fermi level, and states are counted down to −12 eV, or −17 for La 5d, Y 4d and Si 3p. A shell may have gaps between its marks, so its centre is a mean and needn't be a level. Weight in a distant band can pull a mark far out, and the centre too.", "Densities of states are of both spins, and are converged to about 5%, except beside narrow peaks and in dips. Those at the Fermi level are averaged over about 0.1 eV, so beside a steep edge they take in its tail.", "The rest of the states lies in shells that aren't named, such as most elements' outer s, or in no orbital, as between the atoms. Most metals' empty p shells aren't projected on, so their neighbours' counts and shares take in part of that weight.", "The d shells of La and Y are wide enough to take in part of the neighbours' states, so their weight in the filled states and at the Fermi level can be too high.", "The f shell of La is empty in the free atom, so its count is mixed in from other states, and its weight in the filled states and at the Fermi level depends much on the projection."], "values": {"filled_shells": {"La 5d": {"electrons_per_atom": 2.2, "centre_eV": -2.22, "lower_mark_eV": -6.8, "upper_mark_eV": -0.2}, "La 4f": {"electrons_per_atom": 0.2, "centre_eV": -1.49, "lower_mark_eV": -4.2, "upper_mark_eV": -0.2}, "Y 4d": {"electrons_per_atom": 2.0, "centre_eV": -2.4, "lower_mark_eV": -6.8, "upper_mark_eV": -0.3}, "Ni 3d": {"electrons_per_atom": 8.9, "centre_eV": -1.91, "lower_mark_eV": -3.1, "upper_mark_eV": -0.8}, "Si 3p": {"electrons_per_atom": 3.2, "centre_eV": -2.5, "lower_mark_eV": -4.3, "upper_mark_eV": -0.3}}, "states_at_the_fermi_level_per_eV_per_atom": 0.81, "mean_states_per_eV_per_atom_in_ranges_from_the_fermi_level": {"−1.5 to 0 eV": 0.87, "−0.3 to 0 eV": 0.99, "0 to 0.3 eV": 0.61, "0 to 1.5 eV": 0.59}, "shares_at_the_fermi_level_percent": {"Ni 3d": 32, "Si 3p": 31, "La 5d": 16, "Y 4d": 11, "La 4f": 2, "the rest": 8}, "states_at_the_fermi_level_per_eV_per_atom_of_its_element": {"La 5d": 0.8, "La 4f": 0.082, "Y 4d": 0.55, "Ni 3d": 0.78, "Si 3p": 0.75}}, "structure": {"cell": {"a": 3.99, "c": 8.398}, "sites": [["La", "1a", 0, 0, 0], ["Y", "1b", 0, 0, 0.5], ["Ni", "2d", "1/3", "2/3", 0.264], ["Si", "2d", "1/3", "2/3", 0.7365]], "relaxed_in": "r²SCAN", "starting_structure": "a calculated one from the Alexandria database"}, "ground_state": {"method": "r²SCAN", "program": "our DFT code", "energy_above_hull_meV_per_atom": 27, "magnetic_order": "none"}, "notes_on_the_results": {"notes": ["Within 1.5 eV of the Fermi level the density of states, per eV and atom and averaged over about 0.1 eV, is highest (1.31) at the lower end of that range. Within 1.5 eV of the Fermi level it is lowest (0.35) at the upper end of that range."]}, "run_times": {"this_property": ["Our DFT code, r²SCAN single point with density of states (6 atoms, 500 k-points, 2,888-point k-mesh for the density of states): 11 s on 16 vCPUs (AMD EPYC)."]}}